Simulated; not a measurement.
{"formula": "EuPS3", "space_group": "P2_1/c", "property": "phonon spectrum", "method": {"name": "harmonic phonons by finite displacements in r²SCAN", "program": "The DFT code for the forces and phonopy 4.13 for the interpolation, with our own scripts for the force constants and sums", "known_error": "In our tests of r²SCAN on magnetic insulators, mostly with a U, the highest optical frequency at Γ, without any longitudinal shift, was typically 1% from the measured one and at worst 35% (17 crystals), and the entropy, which lacks the spins' part, up to 22% too low (4)."}, "notes": ["The force constants are from frozen waves at 8 distinct wavevectors, on a superlattice that is at least 13 Å across.", "The LO–TO splitting is from Born charges and ε∞ found by perturbation theory with PBEsol+U, on the crystal as relaxed in PBEsol+U, with a U of 8.8 eV on Eu, so the longitudinal modes and the highest frequency are less sure than the rest.", "The optical frequencies at Γ are without the shift of the longitudinal modes.", "The sums over the modes are given whether or not the crystal survives to each temperature, and leave out anharmonicity, thermal expansion and the spins' part.", "An instability between the calculated wavevectors could be missed, as could a weak one to a uniform strain.", "The Debye temperature is that of a Debye spectrum with the same mean frequency, and can lie far from the usual one, which rests on the sound waves.", "The dispersion's lines are in the reciprocal axes of the conventional cell, and run from Γ up to the wave that doubles the primitive cell. A point with * is interpolated, which is least sure for the lowest branches, and can make a real mode imaginary. At ζ = 0 the longitudinal modes have their shift for that direction.", "Wavevectors q are in the reciprocal axes of the conventional cell.", "The remaining notes are on the crystal's structure and ground state.", "r²SCAN can make the volume of a compound of divalent Eu 5% too small.", "r²SCAN puts europium's filled 4f states too high, so the real gap may be much wider than r²SCAN's.", "r²SCAN can choose the wrong magnetic order, or give one to a crystal that really has none."], "values": {"has_imaginary_modes": false, "highest_frequency_cm-1": 613, "optical_frequencies_at_gamma_cm-1": [58, 61, 66, 68, 69, 69, 70, 78, 90, 101, 103, 106, 107, 108, 110, 114, 126, 138, 138, 140, 141, 149, 150, 168, 173, 182, 186, 192, 195, 202, 207, 214, 215, 224, 231, 246, 247, 256, 257, 267, 270, 277, 281, 375, 377, 440, 442, 550, 550, 567, 569, 574, 575, 587, 598, 601, 601], "highest_longitudinal_frequency_at_gamma_cm-1": 613, "frequencies_at_zone_boundary_cm-1": {"q = (1/2, 0, 0)": [34, 48, 49, 50, 53, 60, 63, 70, 71, 75, 76, 77, 94, 110, 110, 111, 111, 114, 121, 123, 128, 134, 145, 147, 150, 150, 162, 173, 183, 189, 195, 199, 203, 209, 212, 215, 231, 234, 244, 249, 258, 260, 265, 267, 277, 283, 373, 376, 439, 440, 549, 553, 569, 575, 578, 580, 590, 594, 604, 606], "q = (0, 0, 1/2)": [40, 40, 43, 43, 60, 60, 68, 68, 71, 71, 78, 78, 98, 98, 105, 105, 118, 118, 122, 122, 136, 136, 141, 141, 150, 150, 173, 173, 182, 182, 195, 195, 206, 206, 213, 213, 229, 229, 248, 248, 257, 257, 268, 268, 281, 281, 376, 376, 442, 442, 550, 550, 570, 570, 574, 574, 591, 591, 611, 611], "q = (1/2, 1/2, 0)": [42, 42, 52, 52, 60, 60, 64, 64, 73, 73, 79, 79, 100, 100, 109, 109, 113, 113, 123, 123, 135, 135, 137, 137, 156, 156, 168, 168, 188, 188, 196, 196, 205, 205, 210, 210, 234, 234, 248, 248, 257, 257, 265, 265, 281, 281, 375, 375, 440, 440, 551, 551, 570, 570, 585, 585, 592, 592, 604, 604], "q = (0, 1/2, 0)": [43, 43, 50, 50, 65, 65, 67, 67, 72, 72, 75, 75, 100, 100, 106, 106, 107, 107, 125, 125, 141, 141, 142, 142, 144, 144, 173, 173, 187, 187, 192, 192, 205, 205, 211, 211, 228, 228, 248, 248, 256, 256, 268, 268, 283, 283, 376, 376, 443, 443, 549, 549, 569, 569, 578, 578, 593, 593, 607, 607], "q = (1/2, 0, 1/2)": [44, 44, 50, 50, 58, 58, 64, 64, 72, 72, 78, 78, 102, 102, 106, 106, 116, 116, 121, 121, 137, 137, 142, 142, 152, 152, 168, 168, 184, 184, 196, 196, 206, 206, 213, 213, 235, 235, 246, 246, 259, 259, 266, 266, 280, 280, 375, 375, 439, 439, 552, 552, 572, 572, 582, 582, 596, 596, 599, 599], "q = (0, 1/2, 1/2)": [45, 45, 51, 51, 56, 56, 64, 64, 72, 72, 84, 84, 98, 98, 110, 110, 111, 111, 122, 122, 137, 137, 142, 142, 143, 143, 173, 173, 188, 188, 192, 192, 205, 205, 212, 212, 229, 229, 249, 249, 255, 255, 267, 267, 281, 281, 376, 376, 442, 442, 549, 549, 572, 572, 574, 574, 592, 592, 609, 609], "q = (1/2, 1/2, 1/2)": [46, 46, 50, 50, 60, 60, 63, 63, 73, 73, 78, 78, 95, 95, 111, 111, 117, 117, 123, 123, 133, 133, 137, 137, 156, 156, 171, 171, 189, 189, 194, 194, 202, 202, 211, 211, 234, 234, 248, 248, 258, 258, 265, 265, 280, 280, 375, 375, 440, 440, 551, 551, 572, 572, 586, 586, 593, 593, 602, 602]}, "dispersion_cm-1": {"(ζ, 0, 0)": {"ζ = 0": [0, 0, 0, 58, 61, 66, 68, 69, 70, 70, 78, 90, 103, 106, 107, 107, 110, 114, 123, 126, 138, 138, 141, 142, 149, 150, 168, 173, 182, 186, 192, 195, 202, 207, 214, 215, 224, 234, 247, 247, 256, 257, 267, 270, 281, 283, 375, 377, 439, 445, 550, 550, 567, 574, 575, 578, 587, 601, 601, 605], "ζ = 1/4*": [22, 31, 49, 49, 56, 62, 64, 68, 70, 76, 78, 84, 97, 104, 108, 108, 112, 116, 122, 125, 131, 134, 143, 144, 150, 151, 166, 173, 182, 185, 196, 196, 205, 206, 212, 215, 229, 234, 245, 248, 257, 258, 266, 267, 279, 283, 375, 377, 439, 442, 550, 552, 568, 573, 579, 579, 587, 596, 604, 605], "ζ = 1/2": [34, 48, 49, 50, 53, 60, 63, 70, 71, 75, 76, 77, 94, 110, 110, 111, 111, 114, 121, 123, 128, 134, 145, 147, 150, 150, 162, 173, 183, 189, 195, 199, 203, 209, 212, 215, 231, 234, 244, 249, 258, 260, 265, 267, 277, 283, 373, 376, 439, 440, 549, 553, 569, 575, 578, 580, 590, 594, 604, 606]}, "(0, ζ, 0)": {"ζ = 0": [0, 0, 0, 58, 61, 66, 68, 69, 69, 70, 78, 90, 101, 107, 107, 108, 108, 110, 121, 130, 138, 139, 140, 141, 149, 150, 169, 173, 183, 186, 192, 195, 202, 207, 214, 215, 224, 231, 246, 247, 256, 257, 267, 270, 277, 290, 375, 377, 442, 444, 550, 550, 567, 569, 574, 580, 587, 598, 601, 609], "ζ = 1/4*": [23, 29, 38, 59, 60, 61, 67, 69, 70, 72, 75, 87, 100, 103, 105, 107, 109, 116, 116, 129, 138, 139, 141, 143, 146, 148, 171, 173, 184, 187, 192, 194, 203, 206, 212, 213, 226, 230, 247, 247, 256, 257, 267, 269, 278, 288, 375, 377, 442, 443, 549, 549, 568, 569, 576, 580, 589, 597, 603, 609], "ζ = 1/2": [43, 43, 50, 50, 65, 65, 67, 67, 72, 72, 75, 75, 100, 100, 106, 106, 107, 107, 125, 125, 141, 141, 142, 142, 144, 144, 173, 173, 187, 187, 192, 192, 205, 205, 211, 211, 228, 228, 248, 248, 256, 256, 268, 268, 283, 283, 376, 376, 443, 443, 549, 549, 569, 569, 578, 578, 593, 593, 607, 607]}, "(0, 0, ζ)": {"ζ = 0": [0, 0, 0, 58, 61, 66, 68, 69, 70, 70, 78, 90, 102, 103, 107, 107, 110, 114, 123, 126, 138, 138, 141, 144, 149, 150, 168, 175, 182, 188, 192, 195, 202, 207, 214, 215, 224, 231, 247, 250, 256, 257, 267, 270, 280, 281, 375, 377, 439, 445, 550, 550, 567, 570, 574, 575, 587, 601, 601, 613], "ζ = 1/4*": [22, 23, 33, 53, 56, 66, 67, 69, 69, 74, 78, 84, 100, 101, 103, 106, 115, 116, 122, 125, 136, 138, 141, 142, 150, 150, 170, 175, 182, 184, 194, 195, 203, 207, 214, 214, 226, 231, 247, 249, 256, 257, 267, 269, 281, 282, 375, 377, 440, 444, 550, 550, 568, 571, 573, 575, 588, 595, 607, 612], "ζ = 1/2": [40, 40, 43, 43, 60, 60, 68, 68, 71, 71, 78, 78, 98, 98, 105, 105, 118, 118, 122, 122, 136, 136, 141, 141, 150, 150, 173, 173, 182, 182, 195, 195, 206, 206, 213, 213, 229, 229, 248, 248, 257, 257, 268, 268, 281, 281, 376, 376, 442, 442, 550, 550, 570, 570, 574, 574, 591, 591, 611, 611]}}, "density_of_states": {"bin_width_cm-1": 40, "percent_of_modes": [2, 17, 12, 13, 10, 10, 11, 2, 0, 3, 1, 3, 0, 3, 10, 3]}, "mean_frequency_cm-1": 240, "mean_frequency_by_element_cm-1": {"Eu": 77, "P": 414, "S": 237}, "debye_temperature_of_the_mean_frequency_K": 460, "widest_gap_cm-1": 104, "branch_groups": [{"branches": 36, "range_cm-1": [0, 215], "kinetic_energy_percent": {"S": 59, "Eu": 33}}, {"branches": 2, "range_cm-1": [224, 237], "kinetic_energy_percent": {"S": 89, "P": 11}}, {"branches": 6, "range_cm-1": [244, 270], "kinetic_energy_percent": {"S": 85, "P": 15}}, {"branches": 2, "range_cm-1": [277, 290], "kinetic_energy_percent": {"S": 60, "P": 40}}, {"branches": 2, "range_cm-1": [373, 377], "kinetic_energy_percent": {"S": 81, "P": 19}}, {"branches": 2, "range_cm-1": [439, 445], "kinetic_energy_percent": {"S": 78, "P": 22}}, {"branches": 2, "range_cm-1": [549, 553], "kinetic_energy_percent": {"P": 76, "S": 24}}, {"branches": 8, "range_cm-1": [567, 613], "kinetic_energy_percent": {"P": 63, "S": 37}}], "zero_point_energy_meV_per_atom": 44.6, "vibrational_free_energy_meV_per_atom": {"50 K": 44, "100 K": 40, "200 K": 23, "298 K": -4, "600 K": -126, "1000 K": -346}, "vibrational_entropy_J_per_K_mol_atoms": {"50 K": 4.0, "100 K": 10.8, "200 K": 22.1, "298 K": 30.2, "600 K": 46.3, "1000 K": 58.7}, "isochoric_heat_capacity_J_per_K_mol_atoms": {"50 K": 6.8, "100 K": 13.1, "200 K": 19.0, "298 K": 21.6, "600 K": 23.9, "1000 K": 24.6}, "isochoric_specific_heat_at_298_K_J_per_g_K": 0.387, "mean_on_site_force_constant_N_per_m": {"Eu": 64, "P": 383, "S": 144}, "rms_displacement_along_one_axis_at_298_K_Å": {"Eu": 0.116, "P": 0.097, "S": 0.115}, "rms_displacement_along_one_axis_at_0_K_Å": {"Eu": 0.041, "P": 0.047, "S": 0.056}, "rms_displacement_by_axis_at_298_K_Å": {"Eu": {"a": 0.125, "b": 0.111, "c": 0.114}, "P": {"a": 0.101, "b": 0.095, "c": 0.097}, "S": {"a": 0.119, "b": 0.116, "c": 0.113}}}, "structure": {"cell": {"a": 6.634, "b": 7.555, "c": 11.288, "beta": 124.29}, "sites": [["Eu", "4e", 0.2073, 0.1163, 0.2494], ["P", "4e", 0.132, 0.6071, 0.0661], ["S", "4e", 0.0856, 0.1989, 0.9397], ["S", "4e", 0.2812, 0.6874, 0.9599], ["S", "4e", 0.369, 0.4995, 0.2609]], "relaxed_in": "r²SCAN", "starting_structure": "a measured one from the Crystallography Open Database"}, "ground_state": {"method": "r²SCAN", "program": "dft", "energy_above_hull_meV_per_atom": 0, "magnetic_order": "ferromagnetic"}, "notes_on_the_results": {"notes": ["The zone's boundary is listed only where a wave doubles the cell. The softest mode there has 70% of its kinetic energy on Eu and 23% on S. Eu moves furthest.", "The forces are those of its calculated ferromagnetic order at 0 K."]}, "run_times": {"this_property": ["r²SCAN single point, 138 runs (spin-polarised): from 40 s (20 atoms, 128 k-points) to 5.3 min (40 atoms, 4×4×4 k-mesh) on 16 vCPUs, summing to 5.5 h.", "PBEsol+U single point (20 atoms, 24 k-points, spin-polarised): 18 s on 4 vCPUs (AMD EPYC).", "PBEsol+U single point (20 atoms, 96 k-points, spin-polarised): 17 s on 16 vCPUs (AMD EPYC).", "PBEsol+U relaxation (20 atoms, 24 k-points, spin-polarised, 7 steps): 12 s on 16 vCPUs (AMD EPYC).", "PBEsol+U single point with band energies, 2 runs (20 atoms, 96 k-points, spin-polarised): 20 s (bands at 25 k-points) and 47 s (bands at 75 k-points) on 16 vCPUs (AMD EPYC).", "PBEsol+U DFPT permittivity and Born charges with their ground state (20 atoms, 36 k-points, further k-points of its own for the field's response, spin-polarised): 80 s on 16 vCPUs (AMD EPYC).", "phonopy, phonon spectrum and thermal properties from given force constants (20 atoms): 4 s on 4 vCPUs (AMD EPYC).", "phonopy, phonon density of states from given force constants (20 atoms): 2 s on 4 vCPUs (AMD EPYC).", "phonopy, phonon dispersion from given force constants (20 atoms): 1 s on 4 vCPUs (AMD EPYC).", "Together these used 88 vCPU-hours."]}}